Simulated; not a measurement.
{"formula": "CdZnTe2", "space_group": "R3m", "property": "point defect", "of": {"defect": "Cd on Zn's site"}, "method": {"name": "HSE06 supercell at one k-point, with the atoms held where r²SCAN+rVV10 left them after a search in PBEsol, and corrected for its size", "program": "VASP 6.6.1, with our DFT code for the band gap and the permittivities, and pydefect 0.10.1 for the correction", "known_error": "This sort of defect wasn't checked systematically, but donors' levels deeper than 0.1 eV were 0.3 eV from measured ones on average, and anion vacancies' 0.5 eV."}, "notes": ["Charges from +2 to −2 were calculated, in a supercell of 48 atoms whose images lie 11.8 Å apart. There, at one mean-value k-point, away from Γ, VASP relaxed 15 defect structures with PBEsol, and then, with r²SCAN+rVV10, the best at each charge that the defect held. A relaxation stops, often at its first step in the second functional, once it is predicted to gain under 4 meV more in the first or 8 meV in the second, and that gain is counted. One that runs out of steps may have up to 50 meV left. The size correction (after Kumagai and Oba) uses a static permittivity of 10.5 to 10.7 by axis.", "An electron that might trap itself beside it wasn't sought. Only the nearest neighbours are listed, so longer bonds may be left out.", "The remaining notes are on the crystal's structure and ground state.", "The gap in r²SCAN+rVV10 is typically 20 to 30% too narrow, by our tests.", "With spin–orbit coupling a gap in r²SCAN+rVV10 is usually too narrow, so it needn't be nearer the real one than the gap without."], "values": {"host_band_gap_eV": 1.69, "stable_charges": [0], "transition_levels": []}, "structure": {"cell": {"a": 4.446, "c": 21.933}, "sites": [["Cd", "3a", 0, 0, 0], ["Zn", "3a", 0, 0, 0.4977], ["Te", "3a", 0, 0, 0.128], ["Te", "3a", 0, 0, 0.6176]], "relaxed_in": "r²SCAN+rVV10", "starting_structure": "a calculated one from the Alexandria database"}, "ground_state": {"method": "r²SCAN+rVV10", "program": "our DFT code", "energy_above_hull_meV_per_atom": 21, "magnetic_order": "none"}, "notes_on_the_results": {"notes": ["VASP then ran HSE06 on one of the defect's structures and on the perfect cell, with the atoms held. Those are the states that were stable in r²SCAN or might become so, and the hybrid hasn't tested any other charge. The valence-band top is the perfect cell's highest level, moved by r²SCAN's step from its k-point to the true top, and the gap of 1.7 eV is HSE06's by our DFT code. These values leave out spin–orbit coupling, which narrows the ground state's gap by 0.27 eV.", "The defect is neutral at every Fermi level, with no level found in the gap. No positive state was found to be stable in the gap. No negative state was found to be stable in the gap.", "Counting from the valence-band top, the study from r²SCAN+rVV10's energies, in the same gap, has no level in the gap.", "At a charge of 0, it has 4 Te at 2.79 to 2.83 Å, where Zn had 4 Te at 2.63 to 2.69 Å.", "The remaining notes are on the crystal's structure and ground state.", "Another structure of this formula, one from the Materials Project in space group I-42d, lies 18 meV per atom below the crystal."]}, "run_times": {"this_property": ["Our DFT code, r²SCAN single point, 2 runs (4 atoms): 6 s (108 k-points) and 7 s (338 k-points) on 4 vCPUs (AMD EPYC).", "Our DFT code, r²SCAN single point with band energies, 3 runs (4 atoms): from 4 s (108 k-points, bands at 3 k-points) to 15 s (196 k-points, bands at 4 k-points) on 4 vCPUs (AMD EPYC), summing to 27 s.", "Our DFT code, HSE06 single point (4 atoms, 108 k-points): 17 s on 16 vCPUs (AMD EPYC).", "Our DFT code, r²SCAN DFPT Γ-point phonons, permittivity and Born charges with their ground state (4 atoms, 196 k-points, 784-point k-mesh for the density and further k-points of its own for the field's response): 33 s on 16 vCPUs (AMD EPYC).", "pydefect, finite-size charge corrections, 12 runs: 3 to 4 s each on 4 vCPUs (AMD EPYC), summing to 37 s.", "Its runs, timed or not, include those on the perfect crystal, and the semilocal search for the defect's structures."]}}